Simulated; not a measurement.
{"formula": "Co2Si", "space_group": "Pnma", "property": "lattice thermal conductivity", "of": {"temperature_K": 300}, "method": {"name": "the phonons' Boltzmann equation with three-phonon, four-phonon and isotope scattering but none by electrons or spins, and wave-like tunnelling between branches, on forces from r²SCAN", "program": "The DFT code, phono3py 4.13 and FourPhonon 1.3, with our own scripts for the force constants", "known_error": "In our test on six metals, against the lattice's part in published calculations that have the electrons' scattering, three came within 15% and three were about 2 to 4 times too high, and four carbides and nitrides that we checked for their high values were 4 to 9 times too high."}, "notes": ["The conductivity is a mean over directions, for the perfect lattice as it is at 0 K, whether or not that survives to this temperature.", "The force constants were fitted to the forces in 118 randomly displaced supercells, without the long-range forces of Born charges, which need a gap.", "The forces are those of the ferromagnetic state that was calculated, at 0 K. Heat that the spins carry is left out, and so is their scattering of phonons. That scattering would lower the lattice's part, above all where the spins are disordered.", "In r²SCAN the crystal has no gap, or one of under 0.1 eV. Heat that electrons carry, which is most of a good metal's, is left out, and so is their scattering of phonons. In our test, InAs, InSb and black phosphorus, whose calculated gaps are under 0.1 eV, came within 13% of their measured conductivities. Cu, TiC and θ-TaN came within 15% of the lattice's part in published calculations that have that scattering, but W was 4 times as high. Al was about 2 to 3.5 times as high as published even without it. TiN, HfN, TaC and NbC, which were checked for their high values, were 4 to 9 times as high as published lattice parts.", "The strongest bonds set the cubic forces' share, which says little of a loosely held atom.", "The carriers' medians are weighted by the heat that each mode carries, and that of the free path needn't be the product of the other two. These medians follow whichever modes still carry the heat, so more scattering can raise them.", "Branches are counted from the lowest at each wavevector.", "The phonons' mesh has 693 wavevectors, and a listed mode's share of the heat is that of all its equivalent wavevectors together. The modes nearest Γ also stand for the longer waves that the mesh misses, so their shares, and those of the lowest frequencies, depend on the mesh.", "Tunnelling between branches is in the conductivity, and is left out of the shares of the heat and of the medians. Tunnelling isn't calculated again for any figure in grains, with one isotope or without four-phonon scattering.", "The grains' walls are taken to scatter every phonon.", "The heat capacity and the diffusivity too are the vibrations' alone.", "The supercells' electrons are smeared by 0.2 eV, which weakens any anomaly that comes from the Fermi surface.", "Wavevectors q are in the reciprocal axes of the conventional cell.", "The remaining notes are on the crystal's structure and ground state.", "r²SCAN puts the magnetic metals Cr, Fe and Co too low in energy beside many of their compounds, so one that has been made can seem unstable, most of all where that element is among its competing phases.", "r²SCAN can give a metal moments that are too large, or that the real one lacks, and can choose the wrong order."], "caution": "The crystal's structure or ground state is in some doubt; see the notes after the results.", "values": {"conductivity_W_per_m_K": 9.0, "conductivity_by_axis_W_per_m_K": {"a": 6.9, "b": 11, "c": 9.4}, "isotopically_pure_conductivity_W_per_m_K": 9.0, "conductivity_in_100_nm_grains_W_per_m_K": 6.5, "lattice_thermal_diffusivity_mm2_per_s": 2.6, "isochoric_heat_capacity_MJ_per_m3_K": 3.46, "heat_carriers": {"median_free_path_nm": 24, "median_speed_km_per_s": 3.4, "median_lifetime_ps": 6.2, "percent_of_heat_capacity_that_carries_half_the_heat": 1.1}, "frequency_below_which_heat_is_carried_cm-1": {"50%": 97, "90%": 234}, "percent_of_heat_by_frequency_cm-1": {"0 to 50": 18, "50 to 100": 33, "100 to 150": 22, "150 to 200": 11, "200 to 250": 9, "250 to 300": 6, "over 300": 1}, "percent_of_heat_by_branch": {"1": 17, "2": 18, "3": 26, "4": 8, "5": 5, "6": 2, "7 to 36": 23}, "modes_that_carry_the_most_heat": [{"branch": 3, "at": "q = (0, 1/11, 0)", "equivalent_wavevectors": 2, "frequency_cm-1": 59, "speed_km_per_s": 7.0, "lifetime_ps": 35, "percent_of_heat": 3.9}, {"branch": 3, "at": "q = (0, 1/11, 1/7)", "equivalent_wavevectors": 4, "frequency_cm-1": 78, "speed_km_per_s": 7.1, "lifetime_ps": 20, "percent_of_heat": 3.6}, {"branch": 3, "at": "q = (1/9, 1/11, 1/7)", "equivalent_wavevectors": 8, "frequency_cm-1": 90, "speed_km_per_s": 6.6, "lifetime_ps": 13, "percent_of_heat": 3.5}, {"branch": 3, "at": "q = (0, 0, 1/7)", "equivalent_wavevectors": 2, "frequency_cm-1": 49, "speed_km_per_s": 7.0, "lifetime_ps": 30, "percent_of_heat": 2.6}, {"branch": 3, "at": "q = (1/9, 1/11, 0)", "equivalent_wavevectors": 4, "frequency_cm-1": 77, "speed_km_per_s": 6.7, "lifetime_ps": 15, "percent_of_heat": 2.5}, {"branch": 3, "at": "q = (1/9, 0, 1/7)", "equivalent_wavevectors": 4, "frequency_cm-1": 66, "speed_km_per_s": 6.2, "lifetime_ps": 14, "percent_of_heat": 1.8}, {"branch": 3, "at": "q = (1/9, 0, 0)", "equivalent_wavevectors": 2, "frequency_cm-1": 49, "speed_km_per_s": 6.2, "lifetime_ps": 20, "percent_of_heat": 1.6}, {"branch": 2, "at": "q = (1/9, 0, 1/7)", "equivalent_wavevectors": 4, "frequency_cm-1": 42, "speed_km_per_s": 4.0, "lifetime_ps": 26, "percent_of_heat": 1.4}], "heat_capacity_weighted_anharmonic_linewidth_percent_of_frequency": 1.3, "cubic_forces_at_classical_thermal_displacements_percent_of_harmonic": 16, "four_phonon_percent_of_heat_carrying_phonons_scattering": 5, "tunnelling_percent_of_conductivity": 4}, "structure": {"cell": {"a": 4.853, "b": 3.705, "c": 6.966}, "sites": [["Co", "4c", 0.0353, 0.25, 0.2211], ["Co", "4c", 0.1726, 0.25, 0.5633], ["Si", "4c", 0.201, 0.25, 0.8961]], "relaxed_in": "r²SCAN", "starting_structure": "a measured one from the Crystallography Open Database"}, "ground_state": {"method": "r²SCAN", "program": "dft", "energy_above_hull_meV_per_atom": 4, "magnetic_order": "ferromagnetic"}, "notes_on_the_results": {"notes": ["The conductivity would be 5% higher without four-phonon scattering, and unchanged in the relaxation-time approximation.", "Our own correction for the longest sound waves, which phono3py's mesh samples poorly, gives 12% of the conductivity.", "A separate calculation of its harmonic spectrum, by frozen waves, found no imaginary mode at its own wavevectors.", "The remaining notes are on the crystal's structure and ground state.", "Learned potentials relaxed some other structures of this formula and put them higher, and DFT didn't calculate them, so one may still be lower."]}, "run_times": {"this_property": ["Drawing of randomly displaced supercells: 2 s on 4 vCPUs (AMD EPYC).", "r²SCAN single point, 122 runs (spin-polarised): from 33 s (36 atoms, 48 k-points) to 3.2 min (60 atoms, 4×4×4 k-mesh) on 16 vCPUs (AMD EPYC), summing to 2.6 h.", "phono3py and FourPhonon, phonon Boltzmann transport with three-phonon scattering and randomly sampled four-phonon processes, after a fit of force constants to given forces (12 atoms, 693 three-phonon q-points): 3.7 min on 16 vCPUs (AMD EPYC).", "Together these used 42 vCPU-hours."]}}